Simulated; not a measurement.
{"formula": "Cs2LiCrH6", "space_group": "P-3m1", "property": "magnetocrystalline anisotropy and orbital moments", "method": {"name": "r²SCAN with spin–orbit coupling, in the projected form, by second variation", "program": "dft", "known_error": "On insulators with first-row d³ or high-spin d⁵ ions in our tests, it missed the measured anisotropy by up to 0.35 meV per magnetic atom. On eight of those in the DFT code, second variation missed by up to 0.13 meV, which was half of that crystal's measured value, and gave the wrong sign for one with a tiny anisotropy. r²SCAN has no unique form for spins that can tilt. On 60 random magnets with small cells, in the DFT code but with older PAW data and coarser k-meshes, the spin–orbit part in its multicollinear form, which we trust less, differed from the projected form's by a median of 21%, and had the other sign for 6. In the projected form, second variation came within 10% of self-consistent runs for 56 of the 58 of those that had both."}, "notes": ["These values belong to the calculated collinear order, which may well not be the real one, and another order would have others.", "The anisotropy is for 0 K, and includes the dipolar energy. We haven't tested the orbital moments against measurements.", "The remaining notes are on the crystal's structure and ground state.", "r²SCAN can choose the wrong magnetic order, or give one to a crystal that really has none."], "caution": "Some of these results are doubtful; see the notes after them.", "values": {"anisotropy_constant_MJ_per_m3": 0.0073, "anisotropy_energy_meV_per_magnetic_atom": 0.0078, "easy_axis": "a", "hard_axis": "[−0.03 −0.07 1]", "direction_is_clear_of_the_known_error": false, "orbital_moments_μB": {"spins along a": {"Cr": -0.016}, "spins along [0.50 1 0.08]": {"Cr": -0.016}}}, "structure": {"cell": {"a": 6.257, "c": 5.012}, "sites": [["Cs", "2d", "1/3", "2/3", 0.2352], ["Li", "1a", 0, 0, 0], ["Cr", "1b", 0, 0, 0.5], ["H", "6i", 0.1274, 0.8726, 0.7139]], "relaxed_in": "r²SCAN", "starting_structure": "a guess, made by putting other elements into another crystal's structure, and relaxing or resizing it with learned potentials"}, "ground_state": {"method": "r²SCAN", "program": "dft", "energy_above_hull_meV_per_atom": 0, "magnetic_order": "antiferromagnetic"}, "notes_on_the_results": {"notes": ["In the calculated order, spins are opposed in all of the Cr–Cr pairs at 5.01 Å and in 2/3 at 6.26 Å. The real crystal's pattern can be another.", "Spin–orbit coupling is added to the collinear state by second variation. In r²SCAN the spin moments within atomic spheres are Cr ±2.13 μB. Without spin–orbit coupling, and on a rough k-mesh, the gap is about 3.4 eV.", "The easiest direction comes out as a. Spins along [0.50 1 0.08] cost 0.0078 meV per magnetic atom more, and along [−0.03 −0.07 1], the hardest, 0.0354. The barrier between the first two is K = 0.0073 MJ/m³. K is less than semilocal functionals usually miss by in an insulator, so which direction is easier isn't settled. The order has less symmetry than the crystal, and this is for the domain whose spins are reversed by the shortest step along [110] and kept by that along a.", "In meV per magnetic atom, the energy along [0.50 1 0.08] less that along a is made of +0.0019 from spin–orbit coupling in second variation and +0.0059 from the dipolar fields between the atoms (without a sample's shape). Half the change in each element's spin–orbit energy is Cs +0.0019, Li +0.0000, Cr −0.0001, H +0.0000. That splits what two elements cause together equally between them, and would add up to the first part if second order were exact.", "Orbital moments are means over a site's atoms, projected on orthogonalised (Löwdin) atomic orbitals, in second variation, and positive where parallel to the atom's spin.", "The dipolar part is summed over the spin density of the run without spin–orbit coupling. It leaves out each atom's field on itself, taking an atom to be all the points that lie nearest to it.", "In its projected form, r²SCAN sees the spin density only along the direction that is being tested, so a tilt of the spins away from that direction has no exchange field.", "The finest k-mesh has 288 points, with a smearing of 0.05 eV. The directions are compared by their free energies at that smearing. The PAW data and the cutoff, of 561 eV, are the defaults of the DFT code.", "The remaining notes are on the crystal's structure and ground state.", "Without a U, the gap in r²SCAN of a compound with moments on an open d shell can be several times too narrow."]}, "run_times": {"this_property": ["r²SCAN single point (20 atoms, 36 k-points, spin-polarised): 11 s on 4 vCPUs (Intel Xeon).", "NumPy and SciPy, dipolar sum over the spin density: 9 s on 4 vCPUs (Intel Xeon).", "r²SCAN single point with force-theorem magnetic anisotropy, continued from the converged state, 2 runs (20 atoms, 36 k-points, spin-polarised): 37 s and 1.8 min (288-point k-mesh for the non-self-consistent bands) on 4 vCPUs (Intel Xeon).", "Together these used 11 vCPU-minutes."]}}